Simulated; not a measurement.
{"formula": "V3Rh5", "space_group": "Amm2", "property": "electric field gradients and quadrupole couplings", "method": {"name": "r²SCAN", "program": "dft", "known_error": "In our tests on 74 crystals, none a known magnet or with a U, 83 quadrupole couplings lay typically 10% from the measured ones, but small ones can be far off, and in four salts with nearly degenerate d orbitals Fe's Mössbauer splittings were mostly 1.6 to 3 times too large."}, "notes": ["The gradients are for atoms at rest. Vzz is the tensor's principal value of largest size. A coupling is the size of eQVzz/h, for the isotope's tabulated quadrupole moment Q (Stone, IAEA, INDC(NDS)-0833, 2021). A site's number counts its element's sites in the structure's order.", "The gradients are those of the magnetic state, whose order, uneven filling of the orbitals or slight distortion can give a site a gradient or an asymmetry that the structure's symmetry forbids. Where it makes a site's atoms differ, the largest is given. An NQR line leaves out the hyperfine field of that order, which would split it.", "The remaining notes are on the crystal's structure and ground state.", "r²SCAN can give a metal moments that are too large, or that the real one lacks, and can choose the wrong order."], "caution": "Some of these results are doubtful; see the notes after them.", "structure": {"cell": {"a": 4.29, "b": 5.413, "c": 9.286}, "sites": [["V", "2a", 0, 0, 0], ["V", "2a", 0, 0, 0.4951], ["V", "2b", 0.5, 0, 0.6715], ["Rh", "2b", 0.5, 0, 0.1661], ["Rh", "4d", 0, 0.2499, 0.2421], ["Rh", "4e", 0.5, 0.2481, 0.9199]], "relaxed_in": "r²SCAN", "starting_structure": "a calculated one from the Materials Project"}, "values": {"sites": {"V1": {"Vzz_1e21_V_per_m2": 0.78, "asymmetry": 0.47, "Vzz_axis": "along c", "isotope": "51V", "quadrupole_coupling_size_MHz": 0.984, "highest_NQR_line_MHz": 0.206}, "V2": {"Vzz_1e21_V_per_m2": -1.61, "asymmetry": 0.37, "Vzz_axis": "along a", "isotope": "51V", "quadrupole_coupling_size_MHz": 2.03, "highest_NQR_line_MHz": 0.429}, "V3": {"Vzz_1e21_V_per_m2": -1.89, "asymmetry": 0.32, "Vzz_axis": "along a", "isotope": "51V", "quadrupole_coupling_size_MHz": 2.38, "highest_NQR_line_MHz": 0.504}, "Rh1": {"Vzz_1e21_V_per_m2": -2.82, "asymmetry": 0.91}, "Rh2": {"Vzz_1e21_V_per_m2": 2.98, "asymmetry": 0.84}, "Rh3": {"Vzz_1e21_V_per_m2": 1.28, "asymmetry": 0.74}}}, "ground_state": {"method": "r²SCAN", "program": "dft", "energy_above_hull_meV_per_atom": 18, "magnetic_order": "antiferromagnetic"}, "notes_on_the_results": {"notes": ["By Löwdin's projections, V1's d orbitals hold 3.84 electrons, and dxy + dx²−y² − (dxz + dyz)/2 − dz² is +0.05, with z along the axis of Vzz; V2's d orbitals hold 3.82 electrons, and dxy + dx²−y² − (dxz + dyz)/2 − dz² is −0.03, with z along the axis of Vzz; V3's d orbitals hold 3.84 electrons, and dxy + dx²−y² − (dxz + dyz)/2 − dz² is −0.14, with z along the axis of Vzz. These counts move charge from anions to cations, so they compare only between sites with like neighbours, and to about 0.03 electron. A positive imbalance makes Vzz more positive, but uneven p orbitals, which aren't counted, often outweigh it.", "At Rh1, Rh2 and Rh3, a coarser mesh of k-points may change the gradient by up to a quarter, or by 0.04 × 10²¹ V/m² where it is small.", "Where the asymmetry is near 1, Vzz's sign and axis say little."]}, "run_times": {"this_property": ["r²SCAN single point with electric field gradients, 2 runs (16 atoms, spin-polarised): 2.1 min (441 k-points) and 5.0 min (972 k-points) on 16 vCPUs (AMD EPYC).", "r²SCAN single point (16 atoms, 480 k-points, spin-polarised): 2.7 min on 16 vCPUs (AMD EPYC).", "Together these used 2.6 vCPU-hours."]}}